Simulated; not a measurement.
{"formula": "Ag2NiCr2S6", "space_group": "C2/m", "property": "surface energy and band edges", "of": {"face": "(1 1 -1)", "termination": "S, with AgCr at 0.55 Å beneath it as cut"}, "method": {"name": "r²SCAN on a slab, with HSE06 for the band edges that are marked so", "program": "dft", "known_error": "Magnets with a gap are untested, and on ten faces of other crystals ionisation energies were on average 0.8 eV too low in r²SCAN and 0.4 eV off in HSE06, and up to 1.7 and 1.1 too low."}, "notes": ["The slab was started in the crystal's magnetic order, and no other was tried at the face.", "The moments are sizes, for each element's outermost atoms, however deep those lie. Each is within a sphere whose radius is about 0.4 of its atom's shortest bond, so a change in that bond at the face changes the value by that alone.", "The cut breaks 8.1 Cr–S (2.36 to 2.38 Å) and 4.0 Ag–S (2.37 Å) bonds per nm², besides 2.0 Ag–Ag (3.05 Å) contacts, for the two new faces together.", "The slab's atoms weren't shaken in DFT, so any distortion that orders the orbitals at the face may have been missed. In our tests with a U on six faces whose ions have a choice of orbitals, shaking lowered two surface energies, by 12 and 23%.", "The slab is bare and stoichiometric. A learned potential (PET-OMat) chose its cut and starting positions, from which r²SCAN relaxed it, with its middle held. A reconstruction may have been missed.", "The remaining notes are on the crystal's structure and ground state.", "r²SCAN can choose the wrong magnetic order, or give one to a crystal that really has none."], "caution": "Some of these results are doubtful; see the notes after them.", "values": {"surface_energy_J_per_m2": 0.67, "ionisation_energy_eV": 6.26, "electron_affinity_eV": 5.68, "ionisation_energy_hse06_eV": 6.54, "electron_affinity_hse06_eV": 5.41, "gap_at_face_eV": 0.58, "tensile_surface_stress_averaged_over_directions_N_per_m": 0.1, "outer_atoms_move_out_from_slab_middle_A": {"S": 0.05}, "moment_within_spheres_of_topmost_atoms_μB": {"Cr": 1.89}, "their_moment_within_spheres_in_the_crystal_μB": {"Cr": 2.61}}, "structure": {"cell": {"a": 5.995, "b": 10.191, "c": 7.076, "beta": 95.77}, "sites": [["Ag", "4g", 0, 0.1499, 0], ["Ni", "2c", 0, 0, 0.5], ["Cr", "4h", 0, 0.3432, 0.5], ["S", "4i", 0.3356, 0, 0.6894], ["S", "8j", 0.1386, 0.1619, 0.3258]], "relaxed_in": "r²SCAN", "starting_structure": "a calculated one from the Alexandria database", "slab": {"atoms": 110, "thickness_A": 21.7, "surface_cell": {"a": 8.99, "b": 12.0, "gamma": 66.8}}}, "ground_state": {"method": "r²SCAN", "program": "dft", "energy_above_hull_meV_per_atom": 65, "magnetic_order": "antiferromagnetic"}, "notes_on_the_results": {"notes": ["Relaxing forms new Ag–S bonds of 2.33 Å in place of severed ones.", "It moves Ag atoms by up to 2.5 Å, so the values are of a face that has rearranged, and may no longer end as it was cut.", "The remaining notes are on the crystal's structure and ground state.", "Without a U, the gap in r²SCAN of a compound with moments on an open d shell can be several times too narrow."]}, "run_times": {"this_property": ["The learned potential PET-OMat, first guess at the structure, which DFT may not use (22 atoms): 9 s on 4 vCPUs (AMD EPYC).", "The learned potential PET-OMat, screening and relaxations of candidate slabs, 4 runs: from 71 s (at most 96 atoms, 1 face) to 8.7 min (at most 96 atoms, 12 faces) on 16 vCPUs (AMD EPYC), summing to 17 min.", "r²SCAN relaxation in a fixed cell, 8 runs (spin-polarised, cell with vacuum): from 4.4 min (88 atoms, 6 k-points, 7 steps) to 16 min (66 atoms, 9 k-points, 21 steps) on 16 vCPUs (Intel Xeon), summing to 74 min.", "r²SCAN single point, 17 runs (spin-polarised): from 27 s (22 atoms, 72 k-points) to 31 min (88 atoms, 42 k-points, cell with vacuum) on 16 vCPUs (Intel Xeon), summing to 99 min.", "r²SCAN single point with band energies, 4 runs (spin-polarised): from 15 s (22 atoms, 45 k-points, bands at 1 k-point) to 14 min (88 atoms, 12 k-points, bands at 17 k-points, cell with vacuum) on 16 vCPUs (Intel Xeon), summing to 40 min.", "r²SCAN single point with band energies (22 atoms, 24 k-points, bands at 1 k-point, spin-polarised): 45 s on 4 vCPUs (Intel Xeon).", "HSE06 single point with band energies (22 atoms, 24 k-points, bands at 3 k-points, spin-polarised): 1.7 min on 16 vCPUs (Intel Xeon).", "HSE06 single point (88 atoms, 4 k-points, spin-polarised, cell with vacuum): 15 min on 32 vCPUs (Intel Xeon).", "HSE06 single point, 2 runs (66 atoms, 4 k-points, spin-polarised, cell with vacuum): 13 to 15 min each on 16 vCPUs (Intel Xeon).", "Together these used 77 vCPU-hours.", "These runs were for 4 cuts of its faces together."]}}